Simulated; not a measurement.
{"material": "amorphous Ge₀.₉Hf₀.₁O₂ on GaN", "family": "amorphous insulators on GaN and silicon carbide", "design": {"channel": "GaN", "host": "Ge", "guest": "Hf", "share": 0.1, "nitrogen": 0}, "what": "one periodic stack of amorphous Ge₀.₉Hf₀.₁O₂ and GaN(0001), with two interfaces", "formula": "Ga120Hf4Ge36H18N120O89", "method": "Quenched from the melt with the learned potential PET-MAD, and partly relaxed in r²SCAN with the channel's inner planes held. The barriers use this stack's line-up, HSE06 edges for the channel, and dielectric-dependent PBE0 edges for the vibrating glass. The channel is two mirrored halves, whose backs are capped with hydrogen and face each other across a gap.", "check_against_measurements": {"summary": "Barriers for holes were compared with 18 photoemission values from three groups, mostly of simple oxides on GaN. A change of insulator within one group's values was 0.63 eV off, against 1.03 eV for predicting no change, but among the metal oxides alone it was hardly better than predicting no change. Barriers for electrons failed the same check (1.6 eV off, no better than no change), and oxynitrides, the interface's own dipole and the other properties are unchecked.", "properties": {"barrier for holes": {"bar": "missed, with an error in a change of 0.63 eV, where 0.5 was allowed and predicting no change gives 1.03", "least_change_taken_as_resolved": "0.65 eV"}}, "failed": {"barrier for electrons": "an error in a change of 1.63 eV, against a bar of 0.50 and 1.60 for predicting no change"}}, "known_limit": "Against 12 measured cases on GaN and SiC, ten of this method's conduction edges were within about 0.8 eV, as often high as low. MgO's was about 3 eV too low, and that of an oxide of Al and Ti 1.5 eV too high. So a change in the barrier for electrons between insulators was no better than predicting none.", "caveats": ["By our own rule, a cell is partly crystallised if its cations' strongest Bragg peak is over half a perfect crystal's. Glassy ones have 0.15 to 0.4 of it, and some lie between.", "The hybrid's gaps of these glasses can miss those of real films by about 2 eV either way. Silica's is 9.9 eV against a measured 8.9 (Afanas'ev and Stesmans, 2000), and MgO's barriers on GaN are 2.3 eV for holes and 0.1 for electrons, against a measured 1.2 and 2.8 (Supardan and colleagues, 2019)."], "quench_ps": 13.8, "partly_crystallised": false, "strongest_bragg_peak_of_the_cations": 0.299, "barriers_ev": {"electrons": 0.814, "holes": 2.787}, "r2scan_gap_at_one_k_point_ev": 2.064, "largest_force_left_ev_angstrom": 0.094, "structure_from_learned_potential": {"lattice_angstrom": [[9.567, 5.524, 0.0], [-9.567, 5.524, 0.0], [0.0, 0.0, 48.789]], "sites_fractional": [["Ga", 0.0054, 0.5057, 0.5744], ["Ga", 0.1732, 0.8433, 0.5733], ["Ga", 0.9997, 0.0033, 0.5735], ["Ga", 0.1684, 0.3377, 0.577], ["Ga", 0.3339, 0.6698, 0.5731], ["Ga", 0.3369, 0.1738, 0.576], ["Ga", 0.5028, 0.5042, 0.5743], ["Ga", 0.6667, 0.8371, 0.5746], ["Ga", 0.5021, 0.0038, 0.5752], ["Ga", 0.6677, 0.3362, 0.5754], ["Ga", 0.8408, 0.6703, 0.5763], ["Ga", 0.834, 0.1695, 0.5746], ["N", 0.168, 0.6717, 0.561], ["N", 0.3383, 0.0091, 0.5617], ["N", 0.1685, 0.172, 0.5627], ["N", 0.3349, 0.5007, 0.5616], ["N", 0.5001, 0.8372, 0.5611], ["N", 0.5028, 0.3388, 0.5614], ["N", 0.6731, 0.6701, 0.5628], ["N", 0.8316, 0.0024, 0.5613], ["N", 0.6679, 0.1706, 0.5619], ["N", 0.8374, 0.5023, 0.5625], ["N", 0.0021, 0.8379, 0.5614], ["N", 0.0022, 0.3377, 0.5624], ["Ga", 0.1666, 0.6671, 0.5214], ["Ga", 0.3345, 0.0019, 0.5219], ["Ga", 0.1677, 0.1681, 0.5225], ["Ga", 0.3333, 0.4991, 0.5219], ["Ga", 0.5002, 0.8343, 0.5216], ["Ga", 0.5002, 0.3337, 0.522], ["Ga", 0.6678, 0.6669, 0.5224], ["Ga", 0.8327, 0.0002, 0.5217], ["Ga", 0.6666, 0.1672, 0.5221], ["Ga", 0.8336, 0.5001, 0.5223], ["Ga", 0.9998, 0.8336, 0.5217], ["Ga", 0.0006, 0.3339, 0.5222], ["N", 0.0, 0.5, 0.5087], ["N", 0.1667, 0.8333, 0.5087], ["N", 0.0, 0.0, 0.5087], ["N", 0.1667, 0.3333, 0.5087], ["N", 0.3333, 0.6667, 0.5087], ["N", 0.3333, 0.1667, 0.5087], ["N", 0.5, 0.5, 0.5087], ["N", 0.6667, 0.8333, 0.5087], ["N", 0.5, 0.0, 0.5087], ["N", 0.6667, 0.3333, 0.5087], ["N", 0.8333, 0.6667, 0.5087], ["N", 0.8333, 0.1667, 0.5087], ["Ga", 0.0, 0.5, 0.4686], ["Ga", 0.1667, 0.8333, 0.4686], ["Ga", 0.0, 0.0, 0.4686], ["Ga", 0.1667, 0.3333, 0.4686], ["Ga", 0.3333, 0.6667, 0.4686], ["Ga", 0.3333, 0.1667, 0.4686], ["Ga", 0.5, 0.5, 0.4686], ["Ga", 0.6667, 0.8333, 0.4686], ["Ga", 0.5, 0.0, 0.4686], ["Ga", 0.6667, 0.3333, 0.4686], ["Ga", 0.8333, 0.6667, 0.4686], ["Ga", 0.8333, 0.1667, 0.4686], ["N", 0.1667, 0.6667, 0.4555], ["N", 0.3333, 1.0, 0.4555], ["N", 0.1667, 0.1667, 0.4555], ["N", 0.3333, 0.5, 0.4555], ["N", 0.5, 0.8333, 0.4555], ["N", 0.5, 0.3333, 0.4555], ["N", 0.6667, 0.6667, 0.4555], ["N", 0.8333, 1.0, 0.4555], ["N", 0.6667, 0.1667, 0.4555], ["N", 0.8333, 0.5, 0.4555], ["N", 0.0, 0.8333, 0.4555], ["N", 1.0, 0.3333, 0.4555], ["Ga", 0.1667, 0.6667, 0.4154], ["Ga", 0.3333, 1.0, 0.4154], ["Ga", 0.1667, 0.1667, 0.4154], ["Ga", 0.3333, 0.5, 0.4154], ["Ga", 0.5, 0.8333, 0.4154], ["Ga", 0.5, 0.3333, 0.4154], ["Ga", 0.6667, 0.6667, 0.4154], ["Ga", 0.8333, 1.0, 0.4154], ["Ga", 0.6667, 0.1667, 0.4154], ["Ga", 0.8333, 0.5, 0.4154], ["Ga", 0.0, 0.8333, 0.4154], ["Ga", 1.0, 0.3333, 0.4154], ["N", 0.0, 0.5, 0.4023], ["N", 0.1667, 0.8333, 0.4023], ["N", 0.0, 0.0, 0.4023], ["N", 0.1667, 0.3333, 0.4023], ["N", 0.3333, 0.6667, 0.4023], ["N", 0.3333, 0.1667, 0.4023], ["N", 0.5, 0.5, 0.4023], ["N", 0.6667, 0.8333, 0.4023], ["N", 0.5, 0.0, 0.4023], ["N", 0.6667, 0.3333, 0.4023], ["N", 0.8333, 0.6667, 0.4023], ["N", 0.8333, 0.1667, 0.4023], ["Ga", 0.0, 0.5, 0.3621], ["Ga", 0.1667, 0.8333, 0.3621], ["Ga", 0.0, 0.0, 0.3621], ["Ga", 0.1667, 0.3333, 0.3621], ["Ga", 0.3333, 0.6667, 0.3621], ["Ga", 0.3333, 0.1667, 0.3621], ["Ga", 0.5, 0.5, 0.3621], ["Ga", 0.6667, 0.8333, 0.3621], ["Ga", 0.5, 0.0, 0.3621], ["Ga", 0.6667, 0.3333, 0.3621], ["Ga", 0.8333, 0.6667, 0.3621], ["Ga", 0.8333, 0.1667, 0.3621], ["N", 0.1667, 0.6667, 0.349], ["N", 0.3333, 1.0, 0.349], ["N", 0.1667, 0.1667, 0.349], ["N", 0.3333, 0.5, 0.349], ["N", 0.5, 0.8333, 0.349], ["N", 0.5, 0.3333, 0.349], ["N", 0.6667, 0.6667, 0.349], ["N", 0.8333, 1.0, 0.349], ["N", 0.6667, 0.1667, 0.349], ["N", 0.8333, 0.5, 0.349], ["N", 0.0, 0.8333, 0.349], ["N", 1.0, 0.3333, 0.349], ["H", 0.3333, 1.0, 0.3281], ["H", 0.1667, 0.1667, 0.3281], ["H", 0.3333, 0.5, 0.3281], ["H", 0.5, 0.8333, 0.3281], ["H", 0.6667, 0.6667, 0.3281], ["H", 0.6667, 0.1667, 0.3281], ["H", 0.8333, 0.5, 0.3281], ["H", 0.0, 0.8333, 0.3281], ["H", 1.0, 0.3333, 0.3281], ["Ga", 0.9995, 0.4956, 0.0007], ["Ga", 0.1649, 0.8261, 0.9997], ["Ga", 0.9992, 0.9979, 0.9995], ["Ga", 0.1645, 0.3292, 0.0018], ["Ga", 0.3329, 0.6632, 0.9989], ["Ga", 0.3318, 0.1634, 0.9998], ["Ga", 0.4987, 0.4991, 0.0011], ["Ga", 0.6629, 0.8308, 0.9976], ["Ga", 0.5022, 0.0033, 0.9977], ["Ga", 0.6676, 0.3356, 0.0023], ["Ga", 0.8368, 0.6707, 0.9999], ["Ga", 0.833, 0.1631, 0.0004], ["N", 0.1663, 0.6604, 0.0134], ["N", 0.3325, 0.996, 0.012], ["N", 0.1659, 0.1623, 0.0134], ["N", 0.3341, 0.4986, 0.0141], ["N", 0.4983, 0.8339, 0.0117], ["N", 0.4994, 0.3327, 0.0136], ["N", 0.6663, 0.6656, 0.0123], ["N", 0.8299, 0.9942, 0.0129], ["N", 0.6673, 0.1689, 0.0134], ["N", 0.8349, 0.5023, 0.0133], ["N", 0.0033, 0.8336, 0.0136], ["N", 0.9976, 0.33, 0.0139], ["Ga", 0.1671, 0.6659, 0.053], ["Ga", 0.3336, 0.9992, 0.0523], ["Ga", 0.1665, 0.1655, 0.0531], ["Ga", 0.3335, 0.5004, 0.0534], ["Ga", 0.5, 0.8337, 0.052], ["Ga", 0.4995, 0.3332, 0.0535], ["Ga", 0.6669, 0.6672, 0.0527], ["Ga", 0.8327, 0.9986, 0.0527], ["Ga", 0.6665, 0.1662, 0.0531], ["Ga", 0.8341, 0.501, 0.0533], ["Ga", 0.001, 0.8338, 0.0531], ["Ga", 0.9994, 0.3329, 0.0534], ["N", 0.0, 0.5, 0.0664], ["N", 0.1667, 0.8333, 0.0664], ["N", 0.0, 0.0, 0.0664], ["N", 0.1667, 0.3333, 0.0664], ["N", 0.3333, 0.6667, 0.0664], ["N", 0.3333, 0.1667, 0.0664], ["N", 0.5, 0.5, 0.0664], ["N", 0.6667, 0.8333, 0.0664], ["N", 0.5, 0.0, 0.0664], ["N", 0.6667, 0.3333, 0.0664], ["N", 0.8333, 0.6667, 0.0664], ["N", 0.8333, 0.1667, 0.0664], ["Ga", 0.0, 0.5, 0.1065], ["Ga", 0.1667, 0.8333, 0.1065], ["Ga", 0.0, 0.0, 0.1065], ["Ga", 0.1667, 0.3333, 0.1065], ["Ga", 0.3333, 0.6667, 0.1065], ["Ga", 0.3333, 0.1667, 0.1065], ["Ga", 0.5, 0.5, 0.1065], ["Ga", 0.6667, 0.8333, 0.1065], ["Ga", 0.5, 0.0, 0.1065], ["Ga", 0.6667, 0.3333, 0.1065], ["Ga", 0.8333, 0.6667, 0.1065], ["Ga", 0.8333, 0.1667, 0.1065], ["N", 0.1667, 0.6667, 0.1196], ["N", 0.3333, 1.0, 0.1196], ["N", 0.1667, 0.1667, 0.1196], ["N", 0.3333, 0.5, 0.1196], ["N", 0.5, 0.8333, 0.1196], ["N", 0.5, 0.3333, 0.1196], ["N", 0.6667, 0.6667, 0.1196], ["N", 0.8333, 1.0, 0.1196], ["N", 0.6667, 0.1667, 0.1196], ["N", 0.8333, 0.5, 0.1196], ["N", 0.0, 0.8333, 0.1196], ["N", 1.0, 0.3333, 0.1196], ["Ga", 0.1667, 0.6667, 0.1597], ["Ga", 0.3333, 1.0, 0.1597], ["Ga", 0.1667, 0.1667, 0.1597], ["Ga", 0.3333, 0.5, 0.1597], ["Ga", 0.5, 0.8333, 0.1597], ["Ga", 0.5, 0.3333, 0.1597], ["Ga", 0.6667, 0.6667, 0.1597], ["Ga", 0.8333, 1.0, 0.1597], ["Ga", 0.6667, 0.1667, 0.1597], ["Ga", 0.8333, 0.5, 0.1597], ["Ga", 0.0, 0.8333, 0.1597], ["Ga", 1.0, 0.3333, 0.1597], ["N", 0.0, 0.5, 0.1728], ["N", 0.1667, 0.8333, 0.1728], ["N", 0.0, 0.0, 0.1728], ["N", 0.1667, 0.3333, 0.1728], ["N", 0.3333, 0.6667, 0.1728], ["N", 0.3333, 0.1667, 0.1728], ["N", 0.5, 0.5, 0.1728], ["N", 0.6667, 0.8333, 0.1728], ["N", 0.5, 0.0, 0.1728], ["N", 0.6667, 0.3333, 0.1728], ["N", 0.8333, 0.6667, 0.1728], ["N", 0.8333, 0.1667, 0.1728], ["Ga", 0.0, 0.5, 0.2129], ["Ga", 0.1667, 0.8333, 0.2129], ["Ga", 0.0, 0.0, 0.2129], ["Ga", 0.1667, 0.3333, 0.2129], ["Ga", 0.3333, 0.6667, 0.2129], ["Ga", 0.3333, 0.1667, 0.2129], ["Ga", 0.5, 0.5, 0.2129], ["Ga", 0.6667, 0.8333, 0.2129], ["Ga", 0.5, 0.0, 0.2129], ["Ga", 0.6667, 0.3333, 0.2129], ["Ga", 0.8333, 0.6667, 0.2129], ["Ga", 0.8333, 0.1667, 0.2129], ["N", 0.1667, 0.6667, 0.2261], ["N", 0.3333, 1.0, 0.2261], ["N", 0.1667, 0.1667, 0.2261], ["N", 0.3333, 0.5, 0.2261], ["N", 0.5, 0.8333, 0.2261], ["N", 0.5, 0.3333, 0.2261], ["N", 0.6667, 0.6667, 0.2261], ["N", 0.8333, 1.0, 0.2261], ["N", 0.6667, 0.1667, 0.2261], ["N", 0.8333, 0.5, 0.2261], ["N", 0.0, 0.8333, 0.2261], ["N", 1.0, 0.3333, 0.2261], ["H", 0.3333, 1.0, 0.247], ["H", 0.1667, 0.1667, 0.247], ["H", 0.3333, 0.5, 0.247], ["H", 0.5, 0.8333, 0.247], ["H", 0.6667, 0.6667, 0.247], ["H", 0.6667, 0.1667, 0.247], ["H", 0.8333, 0.5, 0.247], ["H", 0.0, 0.8333, 0.247], ["H", 1.0, 0.3333, 0.247], ["O", 0.5435, 0.6553, 0.6746], ["O", 0.6019, 0.6079, 0.7889], ["O", 0.3751, 0.0158, 0.6639], ["O", 0.7475, 0.0498, 0.817], ["Ge", 0.4671, 0.2075, 0.8262], ["O", 0.0916, 0.7458, 0.6608], ["O", 0.7722, 0.5883, 0.8329], ["O", 0.3412, 0.3875, 0.7675], ["O", 0.8815, 0.6732, 0.6134], ["O", 0.7442, 0.4765, 0.8846], ["O", 0.8333, 0.1632, 0.9635], ["Hf", 0.3814, 0.6865, 0.6909], ["Ge", 0.1715, 0.1752, 0.8508], ["O", 0.6705, 0.3825, 0.9626], ["Ge", 0.0114, 0.8892, 0.7729], ["O", 0.7557, 0.3634, 0.7089], ["Ge", 0.5664, 0.3739, 0.8806], ["Hf", 0.4796, 0.6681, 0.6318], ["O", 0.9928, 0.456, 0.8008], ["Ge", 0.8613, 0.6086, 0.8632], ["O", 0.8154, 0.8167, 0.6505], ["Ge", 0.5071, 0.3465, 0.626], ["O", 0.2169, 0.3395, 0.8619], ["O", 0.1847, 0.7044, 0.8144], ["Ge", 0.6876, 0.1003, 0.9424], ["O", 0.9979, 0.2096, 0.7871], ["O", 0.9968, 0.9929, 0.9623], ["O", 0.4638, 0.8247, 0.6575], ["O", 0.5116, 0.686, 0.9044], ["O", 0.0459, 0.101, 0.7099], ["O", 0.6564, 0.3544, 0.6124], ["O", 0.0551, 0.8437, 0.9213], ["O", 0.4966, 0.0083, 0.6121], ["O", 0.1776, 0.655, 0.9135], ["O", 0.3359, 0.6332, 0.9618], ["O", 0.9791, 0.4929, 0.9621], ["O", 0.667, 0.1235, 0.6607], ["Ge", 0.4944, 0.3272, 0.9483], ["Ge", 0.084, 0.8981, 0.8858], ["O", 0.6489, 0.8032, 0.9608], ["O", 0.3557, 0.6424, 0.7676], ["Ge", 0.1722, 0.074, 0.7249], ["O", 0.8794, 0.9209, 0.7843], ["O", 0.5475, 0.4812, 0.724], ["Ge", 0.1626, 0.6818, 0.8787], ["O", 0.8643, 0.6928, 0.9627], ["O", 0.2918, 0.1657, 0.8275], ["O", 0.1781, 0.8476, 0.6108], ["Ge", 0.315, 0.6776, 0.8253], ["Hf", 0.3665, 0.5189, 0.8815], ["O", 0.3218, 0.6409, 0.61], ["O", 0.1679, 0.3318, 0.965], ["O", 0.3652, 0.1785, 0.9627], ["O", 0.4848, 0.8366, 0.7172], ["O", 0.4965, 0.3161, 0.9134], ["Ge", 0.4223, 0.5455, 0.7863], ["Ge", 0.6945, 0.5237, 0.8014], ["Ge", 0.196, 0.926, 0.6685], ["Ge", 0.9158, 0.8436, 0.9429], ["Ge", 0.9587, 0.3335, 0.7755], ["Ge", 0.5034, 0.9941, 0.6464], ["O", 0.502, 0.5032, 0.6143], ["O", 0.4882, 0.0746, 0.8114], ["O", 0.0731, 0.3937, 0.7468], ["Ge", 0.4797, 0.9446, 0.7428], ["O", 0.5251, 0.3598, 0.6614], ["O", 0.5315, 0.2317, 0.8598], ["O", 0.8034, 0.8282, 0.9165], ["Ge", 0.8797, 0.0506, 0.6998], ["O", 0.3128, 0.5131, 0.7187], ["O", 0.4829, 0.8218, 0.8237], ["O", 0.354, 0.2084, 0.6131], ["O", 0.7674, 0.8737, 0.7054], ["Ge", 0.0714, 0.6789, 0.9382], ["Ge", 0.0401, 0.7023, 0.6257], ["Ge", 0.7348, 0.2264, 0.7289], ["O", 0.1139, 0.0185, 0.659], ["O", 0.5768, 0.9479, 0.771], ["Ge", 0.9045, 0.0592, 0.8067], ["O", 0.5552, 0.1118, 0.7282], ["Hf", 0.6356, 0.4304, 0.695], ["O", 0.8985, 0.0839, 0.6625], ["O", 0.1736, 0.7915, 0.9633], ["O", 0.9812, 0.0247, 0.6099], ["O", 0.6272, 0.8092, 0.6111], ["Ge", 0.7275, 0.7432, 0.681], ["O", 0.0007, 0.7977, 0.7412], ["O", 0.4702, 0.4687, 0.9611], ["O", 0.0426, 0.5442, 0.6152], ["O", 0.6587, 0.9787, 0.917], ["O", 0.0506, 0.8054, 0.7981], ["O", 0.2847, 0.6429, 0.8623], ["O", 0.9718, 0.3592, 0.656], ["O", 0.1891, 0.9373, 0.706], ["Ge", 0.0233, 0.6301, 0.7935], ["O", 0.5342, 0.0421, 0.9612], ["Ge", 0.8248, 0.4172, 0.9409], ["O", 0.2869, 0.4284, 0.9159], ["Ge", 0.9574, 0.9788, 0.6427], ["O", 0.9084, 0.5693, 0.9212], ["O", 0.5036, 0.4743, 0.8665], ["Ge", 0.2103, 0.5638, 0.7447], ["O", 0.7775, 0.6224, 0.688], ["O", 0.2607, 0.5529, 0.6594], ["O", 0.3103, 0.9076, 0.751], ["O", 0.8306, 0.1615, 0.7123], ["O", 0.0069, 0.0734, 0.8348], ["Ge", 0.1266, 0.4616, 0.635], ["Ge", 0.3733, 0.3995, 0.7324], ["O", 0.8193, 0.1689, 0.6116], ["Ge", 0.1537, 0.7859, 0.735], ["O", 0.3435, 0.537, 0.8179], ["Ge", 0.574, 0.9806, 0.8062], ["O", 0.2048, 0.6734, 0.715], ["O", 0.2121, 0.8578, 0.8748], ["O", 0.7438, 0.2606, 0.9233], ["O", 0.5612, 0.3489, 0.8038], ["O", 0.9263, 0.7859, 0.8694], ["O", 0.105, 0.6422, 0.7597], ["O", 0.0032, 0.5774, 0.8619], ["O", 0.3203, 0.235, 0.7176], ["O", 0.1514, 0.052, 0.7601], ["Ge", 0.3056, 0.4735, 0.9498], ["O", 0.1484, 0.0736, 0.8808], ["Ge", 0.8338, 0.1982, 0.6455], ["Ge", 0.6399, 0.8143, 0.9249], ["O", 0.1487, 0.3478, 0.6143], ["O", 0.7882, 0.2628, 0.7628], ["O", 0.8393, 0.5623, 0.781]]}, "structure_after_r2scan": {"lattice_angstrom": [[9.567, 5.524, 0.0], [-9.567, 5.524, 0.0], [0.0, 0.0, 48.789]], "sites_fractional": [["Ga", 0.0046, 0.5049, 0.5742], ["Ga", 0.1726, 0.8425, 0.5735], ["Ga", 0.9991, 0.0023, 0.5736], ["Ga", 0.1677, 0.337, 0.5768], ["Ga", 0.3336, 0.6691, 0.5731], ["Ga", 0.3358, 0.1725, 0.5761], ["Ga", 0.5021, 0.503, 0.5742], ["Ga", 0.6659, 0.8359, 0.5746], ["Ga", 0.5013, 0.0027, 0.5752], ["Ga", 0.6674, 0.3358, 0.5753], ["Ga", 0.8397, 0.6695, 0.5761], ["Ga", 0.8329, 0.1679, 0.5748], ["N", 0.1677, 0.6712, 0.5612], ["N", 0.3376, 0.0081, 0.5618], ["N", 0.168, 0.1713, 0.5628], ["N", 0.3344, 0.5, 0.5616], ["N", 0.4999, 0.8366, 0.5612], ["N", 0.5022, 0.3377, 0.5615], ["N", 0.6721, 0.6691, 0.5628], ["N", 0.8316, 0.0015, 0.5615], ["N", 0.6675, 0.1697, 0.5621], ["N", 0.8367, 0.5017, 0.5624], ["N", 0.0017, 0.837, 0.5615], ["N", 0.001, 0.3366, 0.5626], ["Ga", 0.1667, 0.6673, 0.5214], ["Ga", 0.3344, 0.0017, 0.5219], ["Ga", 0.1676, 0.168, 0.5224], ["Ga", 0.3332, 0.4991, 0.5218], ["Ga", 0.5002, 0.8343, 0.5216], ["Ga", 0.5001, 0.3336, 0.5219], ["Ga", 0.6678, 0.6669, 0.5223], ["Ga", 0.8327, 0.0, 0.5217], ["Ga", 0.6665, 0.167, 0.5221], ["Ga", 0.8335, 0.5001, 0.5221], ["Ga", 0.9998, 0.8335, 0.5217], ["Ga", 0.0004, 0.3337, 0.5221], ["N", 0.0, 0.5, 0.5087], ["N", 0.1667, 0.8333, 0.5087], ["N", 0.0, 0.0, 0.5087], ["N", 0.1667, 0.3333, 0.5087], ["N", 0.3333, 0.6667, 0.5087], ["N", 0.3333, 0.1667, 0.5087], ["N", 0.5, 0.5, 0.5087], ["N", 0.6667, 0.8333, 0.5087], ["N", 0.5, 0.0, 0.5087], ["N", 0.6667, 0.3333, 0.5087], ["N", 0.8333, 0.6667, 0.5087], ["N", 0.8333, 0.1667, 0.5087], ["Ga", 0.0, 0.5, 0.4686], ["Ga", 0.1667, 0.8333, 0.4686], ["Ga", 0.0, 0.0, 0.4686], ["Ga", 0.1667, 0.3333, 0.4686], ["Ga", 0.3333, 0.6667, 0.4686], ["Ga", 0.3333, 0.1667, 0.4686], ["Ga", 0.5, 0.5, 0.4686], ["Ga", 0.6667, 0.8333, 0.4686], ["Ga", 0.5, 0.0, 0.4686], ["Ga", 0.6667, 0.3333, 0.4686], ["Ga", 0.8333, 0.6667, 0.4686], ["Ga", 0.8333, 0.1667, 0.4686], ["N", 0.1667, 0.6667, 0.4555], ["N", 0.3333, 1.0, 0.4555], ["N", 0.1667, 0.1667, 0.4555], ["N", 0.3333, 0.5, 0.4555], ["N", 0.5, 0.8333, 0.4555], ["N", 0.5, 0.3333, 0.4555], ["N", 0.6667, 0.6667, 0.4555], ["N", 0.8333, 1.0, 0.4555], ["N", 0.6667, 0.1667, 0.4555], ["N", 0.8333, 0.5, 0.4555], ["N", 0.0, 0.8333, 0.4555], ["N", 1.0, 0.3333, 0.4555], ["Ga", 0.1667, 0.6667, 0.4154], ["Ga", 0.3333, 1.0, 0.4154], ["Ga", 0.1667, 0.1667, 0.4154], ["Ga", 0.3333, 0.5, 0.4154], ["Ga", 0.5, 0.8333, 0.4154], ["Ga", 0.5, 0.3333, 0.4154], ["Ga", 0.6667, 0.6667, 0.4154], ["Ga", 0.8333, 1.0, 0.4154], ["Ga", 0.6667, 0.1667, 0.4154], ["Ga", 0.8333, 0.5, 0.4154], ["Ga", 0.0, 0.8333, 0.4154], ["Ga", 1.0, 0.3333, 0.4154], ["N", 0.0, 0.5, 0.4023], ["N", 0.1667, 0.8333, 0.4023], ["N", 0.0, 0.0, 0.4023], ["N", 0.1667, 0.3333, 0.4023], ["N", 0.3333, 0.6667, 0.4023], ["N", 0.3333, 0.1667, 0.4023], ["N", 0.5, 0.5, 0.4023], ["N", 0.6667, 0.8333, 0.4023], ["N", 0.5, 0.0, 0.4023], ["N", 0.6667, 0.3333, 0.4023], ["N", 0.8333, 0.6667, 0.4023], ["N", 0.8333, 0.1667, 0.4023], ["Ga", 0.0, 0.5, 0.3621], ["Ga", 0.1667, 0.8333, 0.3621], ["Ga", 0.0, 0.0, 0.3621], ["Ga", 0.1667, 0.3333, 0.3621], ["Ga", 0.3333, 0.6667, 0.3621], ["Ga", 0.3333, 0.1667, 0.3621], ["Ga", 0.5, 0.5, 0.3621], ["Ga", 0.6667, 0.8333, 0.3621], ["Ga", 0.5, 0.0, 0.3621], ["Ga", 0.6667, 0.3333, 0.3621], ["Ga", 0.8333, 0.6667, 0.3621], ["Ga", 0.8333, 0.1667, 0.3621], ["N", 0.1667, 0.6667, 0.349], ["N", 0.3333, 1.0, 0.349], ["N", 0.1667, 0.1667, 0.349], ["N", 0.3333, 0.5, 0.349], ["N", 0.5, 0.8333, 0.349], ["N", 0.5, 0.3333, 0.349], ["N", 0.6667, 0.6667, 0.349], ["N", 0.8333, 1.0, 0.349], ["N", 0.6667, 0.1667, 0.349], ["N", 0.8333, 0.5, 0.349], ["N", 0.0, 0.8333, 0.349], ["N", 1.0, 0.3333, 0.349], ["H", 0.3333, 1.0, 0.3281], ["H", 0.1667, 0.1667, 0.3281], ["H", 0.3333, 0.5, 0.3281], ["H", 0.5, 0.8333, 0.3281], ["H", 0.6667, 0.6667, 0.3281], ["H", 0.6667, 0.1667, 0.3281], ["H", 0.8333, 0.5, 0.3281], ["H", 0.0, 0.8333, 0.3281], ["H", 1.0, 0.3333, 0.3281], ["Ga", 0.9985, 0.4949, 0.0007], ["Ga", 0.1642, 0.825, 0.9997], ["Ga", 0.998, 0.9968, 0.9996], ["Ga", 0.1631, 0.3278, 0.0022], ["Ga", 0.3319, 0.6621, 0.999], ["Ga", 0.3303, 0.1617, 0.0003], ["Ga", 0.498, 0.498, 0.0013], ["Ga", 0.6618, 0.8298, 0.9979], ["Ga", 0.5012, 0.0023, 0.9979], ["Ga", 0.6669, 0.3348, 0.0026], ["Ga", 0.836, 0.6698, 0.0001], ["Ga", 0.8315, 0.1623, 0.0005], ["N", 0.1656, 0.6594, 0.0133], ["N", 0.3316, 0.9947, 0.0121], ["N", 0.1646, 0.161, 0.0135], ["N", 0.3335, 0.4976, 0.0141], ["N", 0.4972, 0.8327, 0.0117], ["N", 0.4987, 0.3318, 0.0136], ["N", 0.6656, 0.6648, 0.0124], ["N", 0.8291, 0.994, 0.0128], ["N", 0.6661, 0.1679, 0.0135], ["N", 0.8342, 0.5016, 0.0133], ["N", 0.0027, 0.8329, 0.0135], ["N", 0.9965, 0.3293, 0.0138], ["Ga", 0.167, 0.6658, 0.0531], ["Ga", 0.3334, 0.9988, 0.0524], ["Ga", 0.1661, 0.1652, 0.0533], ["Ga", 0.3335, 0.5004, 0.0535], ["Ga", 0.4997, 0.8335, 0.0521], ["Ga", 0.4994, 0.3332, 0.0536], ["Ga", 0.6668, 0.6671, 0.0528], ["Ga", 0.8326, 0.9987, 0.0527], ["Ga", 0.6664, 0.1661, 0.0533], ["Ga", 0.834, 0.501, 0.0534], ["Ga", 0.001, 0.8339, 0.0531], ["Ga", 0.9992, 0.3328, 0.0535], ["N", 0.0, 0.5, 0.0664], ["N", 0.1667, 0.8333, 0.0664], ["N", 0.0, 0.0, 0.0664], ["N", 0.1667, 0.3333, 0.0664], ["N", 0.3333, 0.6667, 0.0664], ["N", 0.3333, 0.1667, 0.0664], ["N", 0.5, 0.5, 0.0664], ["N", 0.6667, 0.8333, 0.0664], ["N", 0.5, 0.0, 0.0664], ["N", 0.6667, 0.3333, 0.0664], ["N", 0.8333, 0.6667, 0.0664], ["N", 0.8333, 0.1667, 0.0664], ["Ga", 0.0, 0.5, 0.1065], ["Ga", 0.1667, 0.8333, 0.1065], ["Ga", 0.0, 0.0, 0.1065], ["Ga", 0.1667, 0.3333, 0.1065], ["Ga", 0.3333, 0.6667, 0.1065], ["Ga", 0.3333, 0.1667, 0.1065], ["Ga", 0.5, 0.5, 0.1065], ["Ga", 0.6667, 0.8333, 0.1065], ["Ga", 0.5, 0.0, 0.1065], ["Ga", 0.6667, 0.3333, 0.1065], ["Ga", 0.8333, 0.6667, 0.1065], ["Ga", 0.8333, 0.1667, 0.1065], ["N", 0.1667, 0.6667, 0.1196], ["N", 0.3333, 1.0, 0.1196], ["N", 0.1667, 0.1667, 0.1196], ["N", 0.3333, 0.5, 0.1196], ["N", 0.5, 0.8333, 0.1196], ["N", 0.5, 0.3333, 0.1196], ["N", 0.6667, 0.6667, 0.1196], ["N", 0.8333, 1.0, 0.1196], ["N", 0.6667, 0.1667, 0.1196], ["N", 0.8333, 0.5, 0.1196], ["N", 0.0, 0.8333, 0.1196], ["N", 1.0, 0.3333, 0.1196], ["Ga", 0.1667, 0.6667, 0.1597], ["Ga", 0.3333, 1.0, 0.1597], ["Ga", 0.1667, 0.1667, 0.1597], ["Ga", 0.3333, 0.5, 0.1597], ["Ga", 0.5, 0.8333, 0.1597], ["Ga", 0.5, 0.3333, 0.1597], ["Ga", 0.6667, 0.6667, 0.1597], ["Ga", 0.8333, 1.0, 0.1597], ["Ga", 0.6667, 0.1667, 0.1597], ["Ga", 0.8333, 0.5, 0.1597], ["Ga", 0.0, 0.8333, 0.1597], ["Ga", 1.0, 0.3333, 0.1597], ["N", 0.0, 0.5, 0.1728], ["N", 0.1667, 0.8333, 0.1728], ["N", 0.0, 0.0, 0.1728], ["N", 0.1667, 0.3333, 0.1728], ["N", 0.3333, 0.6667, 0.1728], ["N", 0.3333, 0.1667, 0.1728], ["N", 0.5, 0.5, 0.1728], ["N", 0.6667, 0.8333, 0.1728], ["N", 0.5, 0.0, 0.1728], ["N", 0.6667, 0.3333, 0.1728], ["N", 0.8333, 0.6667, 0.1728], ["N", 0.8333, 0.1667, 0.1728], ["Ga", 0.0, 0.5, 0.2129], ["Ga", 0.1667, 0.8333, 0.2129], ["Ga", 0.0, 0.0, 0.2129], ["Ga", 0.1667, 0.3333, 0.2129], ["Ga", 0.3333, 0.6667, 0.2129], ["Ga", 0.3333, 0.1667, 0.2129], ["Ga", 0.5, 0.5, 0.2129], ["Ga", 0.6667, 0.8333, 0.2129], ["Ga", 0.5, 0.0, 0.2129], ["Ga", 0.6667, 0.3333, 0.2129], ["Ga", 0.8333, 0.6667, 0.2129], ["Ga", 0.8333, 0.1667, 0.2129], ["N", 0.1667, 0.6667, 0.2261], ["N", 0.3333, 1.0, 0.2261], ["N", 0.1667, 0.1667, 0.2261], ["N", 0.3333, 0.5, 0.2261], ["N", 0.5, 0.8333, 0.2261], ["N", 0.5, 0.3333, 0.2261], ["N", 0.6667, 0.6667, 0.2261], ["N", 0.8333, 1.0, 0.2261], ["N", 0.6667, 0.1667, 0.2261], ["N", 0.8333, 0.5, 0.2261], ["N", 0.0, 0.8333, 0.2261], ["N", 1.0, 0.3333, 0.2261], ["H", 0.3333, 1.0, 0.247], ["H", 0.1667, 0.1667, 0.247], ["H", 0.3333, 0.5, 0.247], ["H", 0.5, 0.8333, 0.247], ["H", 0.6667, 0.6667, 0.247], ["H", 0.6667, 0.1667, 0.247], ["H", 0.8333, 0.5, 0.247], ["H", 0.0, 0.8333, 0.247], ["H", 1.0, 0.3333, 0.247], ["O", 0.538, 0.6479, 0.6747], ["O", 0.5939, 0.595, 0.7884], ["O", 0.3686, 0.0071, 0.6646], ["O", 0.7414, 0.0394, 0.8173], ["Ge", 0.4597, 0.197, 0.8272], ["O", 0.0833, 0.7395, 0.661], ["O", 0.7576, 0.5905, 0.8341], ["O", 0.3335, 0.376, 0.7671], ["O", 0.8768, 0.6688, 0.6134], ["O", 0.7385, 0.4655, 0.8839], ["O", 0.829, 0.167, 0.9634], ["Hf", 0.375, 0.6784, 0.6908], ["Ge", 0.1664, 0.169, 0.8513], ["O", 0.6672, 0.378, 0.9627], ["Ge", 0.0067, 0.8798, 0.7737], ["O", 0.748, 0.3585, 0.711], ["Ge", 0.5597, 0.3643, 0.8813], ["Hf", 0.4806, 0.6661, 0.6315], ["O", 0.9929, 0.4462, 0.8011], ["Ge", 0.8529, 0.6038, 0.8634], ["O", 0.8105, 0.8119, 0.6509], ["Ge", 0.5068, 0.3434, 0.626], ["O", 0.2114, 0.3337, 0.862], ["O", 0.1824, 0.6965, 0.8141], ["Ge", 0.683, 0.0973, 0.9422], ["O", 0.9934, 0.198, 0.7875], ["O", 0.9909, 0.9892, 0.9623], ["O", 0.4608, 0.8193, 0.6577], ["O", 0.5058, 0.6813, 0.9048], ["O", 0.0323, 0.0905, 0.7131], ["O", 0.6558, 0.3496, 0.6126], ["O", 0.051, 0.8397, 0.9216], ["O", 0.4885, 0.0003, 0.6122], ["O", 0.1679, 0.6453, 0.9133], ["O", 0.3298, 0.628, 0.9618], ["O", 0.9756, 0.4908, 0.9619], ["O", 0.6606, 0.1179, 0.6604], ["Ge", 0.4907, 0.3225, 0.9488], ["Ge", 0.0794, 0.8925, 0.8862], ["O", 0.6438, 0.8009, 0.961], ["O", 0.3481, 0.6313, 0.7672], ["Ge", 0.1627, 0.0624, 0.7256], ["O", 0.8746, 0.9108, 0.7852], ["O", 0.5374, 0.4697, 0.7237], ["Ge", 0.1533, 0.6734, 0.8786], ["O", 0.8617, 0.6893, 0.9627], ["O", 0.2852, 0.1575, 0.8278], ["O", 0.1746, 0.8441, 0.6112], ["Ge", 0.3098, 0.6671, 0.8257], ["Hf", 0.3614, 0.5131, 0.8823], ["O", 0.3239, 0.6402, 0.61], ["O", 0.1654, 0.3268, 0.9654], ["O", 0.3609, 0.1748, 0.9632], ["O", 0.4744, 0.826, 0.7178], ["O", 0.491, 0.3062, 0.9139], ["Ge", 0.4147, 0.5345, 0.7858], ["Ge", 0.6874, 0.5154, 0.8027], ["Ge", 0.1894, 0.919, 0.6688], ["Ge", 0.9116, 0.8396, 0.943], ["Ge", 0.9554, 0.3225, 0.7759], ["Ge", 0.4967, 0.987, 0.6464], ["O", 0.5016, 0.5001, 0.6143], ["O", 0.4826, 0.0647, 0.8124], ["O", 0.068, 0.3832, 0.7469], ["Ge", 0.4714, 0.9338, 0.7435], ["O", 0.5249, 0.3566, 0.6614], ["O", 0.5212, 0.2198, 0.8608], ["O", 0.797, 0.8212, 0.9168], ["Ge", 0.8725, 0.0453, 0.7], ["O", 0.3052, 0.5036, 0.7183], ["O", 0.4775, 0.8116, 0.8246], ["O", 0.3537, 0.2045, 0.6133], ["O", 0.7567, 0.8688, 0.7053], ["Ge", 0.0646, 0.6717, 0.9386], ["Ge", 0.0355, 0.6983, 0.6257], ["Ge", 0.7282, 0.218, 0.7296], ["O", 0.1056, 0.0124, 0.6613], ["O", 0.567, 0.9349, 0.7718], ["Ge", 0.8989, 0.0493, 0.8074], ["O", 0.5492, 0.1021, 0.7294], ["Hf", 0.6334, 0.4272, 0.6952], ["O", 0.8955, 0.08, 0.6628], ["O", 0.1687, 0.7871, 0.9632], ["O", 0.9903, 0.0188, 0.6105], ["O", 0.6285, 0.807, 0.6112], ["Ge", 0.7217, 0.7383, 0.6813], ["O", 0.9933, 0.7881, 0.7419], ["O", 0.4677, 0.4654, 0.9612], ["O", 0.0401, 0.5413, 0.6152], ["O", 0.656, 0.975, 0.917], ["O", 0.0441, 0.7938, 0.7986], ["O", 0.2756, 0.6327, 0.8624], ["O", 0.9635, 0.3529, 0.6553], ["O", 0.1806, 0.9268, 0.7065], ["Ge", 0.0196, 0.6194, 0.7941], ["O", 0.5305, 0.0381, 0.9612], ["Ge", 0.82, 0.4117, 0.9406], ["O", 0.2832, 0.4217, 0.9163], ["Ge", 0.9535, 0.9737, 0.6431], ["O", 0.9013, 0.5645, 0.921], ["O", 0.4966, 0.4656, 0.8677], ["Ge", 0.2025, 0.5545, 0.7443], ["O", 0.7743, 0.6207, 0.6894], ["O", 0.2518, 0.5481, 0.6597], ["O", 0.302, 0.8966, 0.7515], ["O", 0.8232, 0.1593, 0.7107], ["O", 0.0008, 0.0653, 0.8356], ["Ge", 0.1204, 0.4562, 0.6351], ["Ge", 0.3629, 0.3881, 0.7319], ["O", 0.8155, 0.1492, 0.6118], ["Ge", 0.1458, 0.7758, 0.7353], ["O", 0.3378, 0.5271, 0.8176], ["Ge", 0.5673, 0.97, 0.807], ["O", 0.1964, 0.6642, 0.715], ["O", 0.2053, 0.8499, 0.8747], ["O", 0.7372, 0.2559, 0.9227], ["O", 0.5567, 0.3397, 0.8052], ["O", 0.9205, 0.7808, 0.8701], ["O", 0.0971, 0.6315, 0.7598], ["O", 0.9954, 0.573, 0.8608], ["O", 0.3079, 0.2235, 0.7172], ["O", 0.1476, 0.0415, 0.7609], ["Ge", 0.3022, 0.4688, 0.9502], ["O", 0.1458, 0.0684, 0.8812], ["Ge", 0.8271, 0.1904, 0.6453], ["Ge", 0.6351, 0.8102, 0.9252], ["O", 0.1467, 0.3459, 0.6143], ["O", 0.7841, 0.2485, 0.7634], ["O", 0.8335, 0.5476, 0.7834]]}, "definitions": "The barrier for holes is the channel's valence edge less the insulator's, and that for electrons is the insulator's conduction edge less the channel's. By our own rule, the glass's valence edge passes over one filled level for every 20 anions, which in oxides usually puts it 0.2 to 0.7 eV under the highest, and with nitrogen can put it further. Its conduction edge passes over up to as many empty levels that are spread over fewer than ten atoms.", "run_times": ["r²SCAN and HSE06 on the channel's crystal (4 atoms): 11 s on 16 vCPUs (Intel Xeon).", "melt, quench and vibrations of the glass with PET-MAD, 6 runs (114 atoms): 2,131 to 3,121 s each on 4 vCPUs (AMD EPYC).", "r²SCAN relaxation of the glass in the DFT code, 6 runs (114 atoms): 159 to 600 s each on 16 vCPUs (AMD EPYC, Intel Xeon).", "levels of the glass in the DFT code, once with HSE06 and twice with dielectric-dependent PBE0, 6 runs (114 atoms): 840 to 1,752 s each on 16 vCPUs (Intel Xeon).", "melt and quench of the insulator on the channel with PET-MAD, 10 runs (297 atoms): 1,336 to 2,138 s each on 16 vCPUs (AMD EPYC).", "r²SCAN relaxation of the stack in the DFT code, 10 runs (387 atoms): 383 to 816 s each on 16 vCPUs (AMD EPYC, Intel Xeon)."]}